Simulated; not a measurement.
{"formula": "Hf2Pd4Cu3", "space_group": "C2/m", "property": "electric field gradients and quadrupole couplings", "method": {"name": "r²SCAN", "program": "our DFT code", "known_error": "In our tests on 74 crystals, 83 quadrupole couplings of various elements lay typically 10% from the measured ones, and within 25% four times in five, though small ones can be far off."}, "notes": ["The gradients are for atoms at rest. Vzz is the tensor's principal value of largest size. A coupling is the size of eQVzz/h, for the isotope's tabulated quadrupole moment Q (Stone, IAEA, INDC(NDS)-0833, 2021). A site's number counts its element's sites in the structure's order.", "Spin–orbit coupling is left out, which can move the gradients at and beside Hf. In our tests it moved some heavy elements' by next to nothing, and Bi's in Bi₂Se₃ by over half."], "caution": "Some of these results are doubtful; see the notes after them.", "values": {"sites": {"Hf": {"Vzz_1e21_V_per_m2": 8.47, "asymmetry": 0.3, "isotope": "177Hf", "quadrupole_coupling_size_MHz": 690, "highest_NQR_line_MHz": 147}, "Pd1": {"Vzz_1e21_V_per_m2": -4.76, "asymmetry": 0.61, "isotope": "105Pd", "quadrupole_coupling_size_MHz": 76.0, "highest_NQR_line_MHz": 21.4}, "Pd2": {"Vzz_1e21_V_per_m2": 4.53, "asymmetry": 0.23, "isotope": "105Pd", "quadrupole_coupling_size_MHz": 72.2, "highest_NQR_line_MHz": 21.5}, "Cu1": {"Vzz_1e21_V_per_m2": -5.07, "asymmetry": 0.04, "Vzz_axis": "at 46° to its shortest bond (to Pd)", "isotope": "63Cu", "quadrupole_coupling_size_MHz": 26.9, "highest_NQR_line_MHz": 13.5}, "Cu2": {"Vzz_1e21_V_per_m2": 1.97, "asymmetry": 0.95, "Vzz_axis": "along its bonds to Hf and Pd", "isotope": "63Cu", "quadrupole_coupling_size_MHz": 10.5, "highest_NQR_line_MHz": 5.98}}}, "structure": {"cell": {"a": 8.683, "b": 3.926, "c": 8.265, "beta": 107.76}, "sites": [["Hf", "4i", 0.3247, 0, 0.7717], ["Pd", "4i", 0.015, 0, 0.3385], ["Pd", "4i", 0.3392, 0, 0.1109], ["Cu", "2a", 0, 0, 0], ["Cu", "4i", 0.3432, 0, 0.4495]], "relaxed_in": "r²SCAN", "starting_structure": "a calculated one from the Alexandria database"}, "ground_state": {"method": "r²SCAN", "program": "our DFT code", "energy_above_hull_meV_per_atom": 74, "magnetic_order": "none"}, "notes_on_the_results": {"notes": ["By Löwdin's projections, Cu1's d orbitals hold 9.72 electrons, and dxy + dx²−y² − (dxz + dyz)/2 − dz² is −0.04, with z along the axis of Vzz; Cu2's d orbitals hold 9.71 electrons, and dxy + dx²−y² − (dxz + dyz)/2 − dz² is +0.02, with z along the axis of Vzz. These counts move charge from anions to cations, so they compare only between sites with like neighbours, and to about 0.03 electron. A positive imbalance makes Vzz more positive, but uneven p orbitals, which aren't counted, often outweigh it.", "The gradient at Pd1 and Pd2 is what is left of large parts that cancel. In our repeats of gradients over 0.3 × 10²¹ V/m² that passed our other checks, our DFT code's and VASP's sizes differed by over a quarter at 3 of 36 sites of Pd and 12 of 55 of Pt.", "At Hf, Pd1 and Pd2, a coarser mesh of k-points may change the gradient by up to a quarter, or by 0.04 × 10²¹ V/m² where it is small.", "Where the asymmetry is near 1, Vzz's sign and axis say little."]}, "run_times": {"this_property": ["Our DFT code, r²SCAN single point with electric field gradients, 2 runs (9 atoms): 58 s (1,512 k-points) and 1.8 min (3,456 k-points) on 16 vCPUs (Intel Xeon).", "Our DFT code, r²SCAN single point (9 atoms, 675 k-points): 49 s on 16 vCPUs (Intel Xeon).", "Together these used 58 vCPU-minutes."]}}